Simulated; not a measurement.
{"formula": "Ba4SrAu", "space_group": "P2_1/m", "property": "Bader charges", "method": {"name": "r²SCAN, with Bader's analysis of the density", "program": "our DFT code", "known_error": "In our tests on over 100 crystals, our DFT code's and VASP's mean charges of an element differed by 0.01 e in the median, and by about 0.3 e at most, in perchlorates, where our DFT code's match a calculation with all the electrons."}, "notes": ["Sites are numbered by element in the order of the structure's list, and are given only where an element's atoms differ by 0.05 e or more.", "A range is over the atoms of one site, which the magnetic order or its distortion makes unlike.", "A Bader charge is not an oxidation state: in a salt it's usually smaller, and in an alloy it also counts how the atoms share the space.", "Our own script averages the atoms' charges, and gives any maximum of the density on a bond between two like atoms of a non-metal or metalloid to those atoms.", "Electrons between the atoms, as in an electride, count as an atom's unless the density has a maximum there.", "The values leave out spin–orbit coupling.", "The remaining notes are on the crystal's structure and ground state.", "r²SCAN can give a metal moments that are too large, or that the real one lacks, and can choose the wrong order."], "caution": "The crystal's structure or ground state is in some doubt; see the notes after the results.", "structure": {"cell": {"a": 7.227, "b": 8.713, "c": 10.533, "beta": 101.58}, "sites": [["Ba", "2e", 0.0954, 0.25, 0.0452], ["Ba", "2e", 0.7829, 0.25, 0.6626], ["Ba", "4f", 0.3595, 0.5154, 0.7912], ["Sr", "2e", 0.2153, 0.25, 0.4413], ["Au", "2e", 0.6264, 0.25, 0.9562]], "relaxed_in": "r²SCAN", "starting_structure": "a calculated one from the Alexandria database"}, "values": {"mean_charges_e": {"Ba": 0.61, "Sr": -0.6, "Au": -1.86}, "charges_of_unlike_sites_e": {"Ba1": 0.6, "Ba2": 0.38, "Ba3": 0.74, "Au": {"from": -1.9, "to": -1.82}}, "mean_basin_volumes_Å3": {"Ba": 48.6, "Sr": 78.8, "Au": 51.7}}, "ground_state": {"method": "r²SCAN", "program": "our DFT code", "energy_above_hull_meV_per_atom": 42, "magnetic_order": "ferromagnetic"}, "notes_on_the_results": {"notes": ["The remaining notes are on the crystal's structure and ground state.", "A distortion to a lower symmetry shifts atoms by up to 0.04 Å, which is averaged out in the structure that is given."]}, "run_times": {"this_property": ["Our DFT code, r²SCAN single point with Bader charges, with its SCF unconverged (24 atoms, 72 k-points, spin-polarised): 12 min on 16 vCPUs (AMD EPYC).", "Our DFT code, r²SCAN single point with Bader charges (24 atoms, 72 k-points, spin-polarised): 23 min on 32 vCPUs (AMD EPYC).", "Together these used 16 vCPU-hours."]}}